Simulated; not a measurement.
{"formula": "C11H11N3O7", "space_group": "P-1", "property": "effective masses", "method": {"name": "r²SCAN+rVV10 without spin–orbit coupling or phonons, as the bare bands' conductivity masses, averaged over each edge's carriers at 300 K", "program": "The DFT code and BoltzTraP2 26.3.1"}, "notes": ["A carrier's mass is the harmonic mean over directions.", "The distance to the next band is the least at one k-point, among the states within 0.1 eV of the edge.", "A density-of-states mass gives the effective density of states at 300 K, and can lie under the conductivity mass where a band isn't parabolic.", "Values are capped at 50 mₑ. A heavier mass is only rough, and the interpolation's noise can make it far too light.", "Coordinates of k are in the reciprocal axes of the conventional cell.", "The remaining notes are on the crystal's structure and ground state.", "In a crystal of molecules, the gap in r²SCAN+rVV10 was typically 35 to 45% narrower than by G₀W₀ in our tests."], "caution": "Some of these results are doubtful; see the notes after them.", "structure": {"cell": {"a": 4.883, "b": 9.974, "c": 12.72, "alpha": 93.43, "beta": 101.84, "gamma": 95.11}, "sites": [["C", "2i", 0.06, 0.2709, 0.3675], ["C", "2i", 0.121, 0.728, 0.5513], ["C", "2i", 0.0984, 0.3172, 0.7809], ["C", "2i", 0.1583, 0.052, 0.8828], ["C", "2i", 0.1888, 0.1557, 0.3473], ["C", "2i", 0.251, 0.3772, 0.2429], ["C", "2i", 0.2421, 0.204, 0.7424], ["C", "2i", 0.2705, 0.0868, 0.7881], ["C", "2i", 0.2815, 0.3967, 0.8785], ["C", "2i", 0.3723, 0.2605, 0.2199], ["C", "2i", 0.3919, 0.232, 0.6536], ["H", "2i", 0.0965, 0.7184, 0.1956], ["H", "2i", 0.0502, 0.388, 0.7189], ["H", "2i", 0.1164, 0.9095, 0.9735], ["H", "2i", 0.165, 0.0678, 0.3921], ["H", "2i", 0.218, 0.5378, 0.5821], ["H", "2i", 0.2808, 0.4671, 0.2012], ["H", "2i", 0.2855, 0.5425, 0.985], ["H", "2i", 0.3682, 0.6141, 0.4821], ["H", "2i", 0.363, 0.8438, 0.4324], ["H", "2i", 0.3885, 0.0122, 0.7569], ["H", "2i", 0.4965, 0.2559, 0.1582], ["O", "2i", 0.0344, 0.1287, 0.932], ["O", "2i", 0.1484, 0.8296, 0.5005], ["O", "2i", 0.157, 0.4919, 0.9187], ["O", "2i", 0.2068, 0.9297, 0.9106], ["O", "2i", 0.4086, 0.3454, 0.62], ["O", "2i", 0.491, 0.87, 0.3803], ["O", "2i", 0.4744, 0.6254, 0.0851], ["N", "2i", 0.0915, 0.382, 0.3158], ["N", "2i", 0.2455, 0.6172, 0.538], ["N", "2i", 0.3428, 0.1503, 0.2722]], "relaxed_in": "r²SCAN+rVV10", "starting_structure": "a measured one from the Crystallography Open Database"}, "values": {"electron_mass_mₑ": 2.7, "electron_masses_by_direction_mₑ": {"at 8° from c": 1.5, "at 8° from the normal to the bc plane": 2.7, "at 4° from the normal to the ac plane": 19}, "electron_density_of_states_mass_mₑ": 2.9, "effective_density_of_conduction_states_at_300_K_per_cm3": 1.3e+20, "conduction_bottom_at": "zone-boundary point k = (0, 0, 0.5)", "distance_to_the_next_conduction_band_eV": 0.08, "hole_mass_mₑ": "over 50", "hole_masses_by_direction_mₑ": {"at 15° from b": 43, "at 21° from [10−1]": "over 50", "at 34° from the normal to the bc plane": "over 50"}, "hole_density_of_states_mass_mₑ": 21, "effective_density_of_valence_states_at_300_K_per_cm3": 2.4e+21, "valence_top_at": "zone-boundary point k = (0, 0, 0.5)", "distance_to_the_next_valence_band_eV": 0.01}, "ground_state": {"method": "r²SCAN+rVV10", "program": "dft", "energy_above_hull_meV_per_atom": 204, "magnetic_order": "none"}, "notes_on_the_results": {"notes": ["Holes, whose edge lies at the zone-boundary point k = (0, 0, 0.5): 42.9 mₑ at 15° from b, 91 at 21° from [10−1] and 730 at 34° from the normal to the bc plane, with a harmonic mean of 84. Their density-of-states mass, with all bands and valleys, is 21.0 mₑ. At the edge's own wavevector, the next band lies 0.07 eV lower. Among the states within 0.1 eV of the edge, that vertical distance falls to about 0.01 eV.", "The remaining notes are on the crystal's structure and ground state.", "Its volume ends 7% smaller than in the measured structure from which it began. The calculation leaves out thermal and zero-point expansion."], "on_the_method": {"known_error": "We have no test on crystals of molecules or on bands as narrow as its holes', whose masses depend strongly on the functional, and whose real carriers often hop as small polarons."}}, "run_times": {"this_property": ["r²SCAN+rVV10 single point with band energies, 5 runs (64 atoms, 20 k-points): from 11 s (bands at 50 k-points) to 37 s (bands at 320 k-points) on 16 vCPUs (AMD EPYC), summing to 2.1 min.", "BoltzTraP2, band interpolation and Boltzmann transport (64 atoms, 6 bands, 444 irreducible k-points): 5 s on 4 vCPUs (Intel Xeon).", "Together these used 33 vCPU-minutes."]}}